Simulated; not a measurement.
{"formula": "C11H18Cl2N4OZn", "space_group": "P-1", "property": "spin–orbit splittings at the band edges", "method": {"name": "r²SCAN with spin–orbit coupling", "program": "dft", "known_error": "In our tests on 11 semiconductors with no atom heavier than tellurium, r²SCAN's split-off energies were typically 5% under the measured ones (in Carrier and Wei, arXiv:cond-mat/0403409), while its gaps are usually too narrow, and its spin splittings have had only one test against measurement (Sakano et al., arXiv:1205.3005)."}, "notes": ["The bands, and so the gap, were made self-consistent with spin–orbit coupling, with no atom moved.", "The crystal has an inversion, which with time reversal keeps every level twofold, so no band's spins are split.", "Coordinates of k are in the reciprocal axes of the conventional cell.", "The remaining notes are on the crystal's structure and ground state.", "In a crystal of molecules, the gap in r²SCAN+rVV10 was typically 35 to 45% narrower than by G₀W₀ in our tests."], "structure": {"cell": {"a": 8.431, "b": 9.374, "c": 9.487, "alpha": 84.89, "beta": 80.39, "gamma": 72.82}, "sites": [["N", "2i", 0.0508, 0.1626, 0.3526], ["N", "2i", 0.1113, 0.8142, 0.6629], ["N", "2i", 0.2746, 0.3691, 0.197], ["N", "2i", 0.4274, 0.3923, 0.1736], ["H", "2i", 0.0513, 0.5581, 0.7973], ["H", "2i", 0.0567, 0.5128, 0.6192], ["H", "2i", 0.0894, 0.3703, 0.7566], ["H", "2i", 0.0651, 0.8176, 0.22], ["H", "2i", 0.1459, 0.8243, 0.7592], ["H", "2i", 0.1597, 0.8206, 0.9743], ["H", "2i", 0.2044, 0.1248, 0.6594], ["H", "2i", 0.2461, 0.2642, 0.5339], ["H", "2i", 0.2634, 0.8302, 0.2402], ["H", "2i", 0.3146, 0.0762, 0.4865], ["H", "2i", 0.2782, 0.9188, 0.9181], ["H", "2i", 0.3308, 0.4797, 0.9019], ["H", "2i", 0.3763, 0.4283, 0.7219], ["H", "2i", 0.4297, 0.8135, 0.6091], ["H", "2i", 0.4466, 0.8, 0.422], ["H", "2i", 0.4621, 0.6381, 0.5365], ["H", "2i", 0.4547, 0.297, 0.8561], ["H", "2i", 0.467, 0.6909, 0.8624], ["Zn", "2i", 0.2319, 0.1708, 0.1878], ["C", "2i", 0.0182, 0.4844, 0.7318], ["C", "2i", 0.0516, 0.1773, 0.4921], ["C", "2i", 0.1131, 0.7898, 0.4343], ["C", "2i", 0.1645, 0.4997, 0.2365], ["C", "2i", 0.172, 0.7679, 0.2775], ["C", "2i", 0.2137, 0.7855, 0.5379], ["C", "2i", 0.2123, 0.1592, 0.5462], ["C", "2i", 0.2493, 0.6079, 0.2385], ["C", "2i", 0.3979, 0.7578, 0.526], ["C", "2i", 0.4183, 0.5343, 0.1965], ["C", "2i", 0.428, 0.415, 0.8223], ["O", "2i", 0.2624, 0.8213, 0.91], ["Cl", "2i", 0.1124, 0.1726, -0.0083], ["Cl", "2i", 0.475, 0.0001, 0.2056]], "relaxed_in": "r²SCAN+rVV10", "starting_structure": "a measured one from the Crystallography Open Database"}, "values": {"r²SCAN_gap_without_the_coupling_eV": 4.68, "r²SCAN_gap_with_the_coupling_eV": 4.68, "valence_top_at": "zone-boundary point k = (0.5, 0, 0)", "conduction_bottom_at": "zone-boundary point k = (0.5, 0, 0)", "valence_spin_splitting_meV": 0, "valence_spin_splitting_coefficient_α_eV_Å": 0, "conduction_spin_splitting_meV": 0, "conduction_spin_splitting_coefficient_α_eV_Å": 0}, "ground_state": {"method": "r²SCAN+rVV10", "program": "dft", "energy_above_hull_meV_per_atom": 139, "magnetic_order": "none"}, "notes_on_the_results": {"notes": ["Without the coupling, neither edge is a threefold level that lies clear of the other bands, so no split-off energy is given."]}, "run_times": {"this_property": ["r²SCAN single point, 2 runs (74 atoms): 15 s (18 k-points) and 40 s (60 k-points) on 16 vCPUs (Intel Xeon).", "r²SCAN single point with band energies, 3 runs (74 atoms, 18 k-points): from 28 s (bands at 30 k-points) to 63 s (bands at 69 k-points) on 16 vCPUs (Intel Xeon), summing to 2.5 min.", "r²SCAN+SOC single point with band energies (74 atoms, 18 k-points, with a search for the band edges over many further k-points): 48 s on 16 vCPUs (Intel Xeon).", "Together these used 67 vCPU-minutes."]}}